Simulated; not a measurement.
{"formula": "YPtZn2", "space_group": "Cmcm", "property": "Bader charges", "method": {"name": "r²SCAN, with Bader's analysis of the density", "program": "our DFT code", "known_error": "In our tests on over 100 crystals, our DFT code's and VASP's mean charges of an element differed by 0.01 e in the median, and by about 0.3 e at most, in perchlorates, where our DFT code's match a calculation with all the electrons."}, "notes": ["A Bader charge is not an oxidation state: in a salt it's usually smaller, and in an alloy it also counts how the atoms share the space.", "Our own script averages the atoms' charges, and gives any maximum of the density on a bond between two like atoms of a non-metal or metalloid to those atoms.", "Electrons between the atoms, as in an electride, count as an atom's unless the density has a maximum there.", "The values leave out spin–orbit coupling."], "values": {"mean_charges_e": {"Y": 1.73, "Pt": -1.58, "Zn": -0.07}, "mean_basin_volumes_Å3": {"Y": 15.3, "Pt": 25.1, "Zn": 16.1}}, "structure": {"cell": {"a": 4.341, "b": 9.682, "c": 6.917}, "sites": [["Y", "4c", 0, 0.0822, 0.25], ["Pt", "4c", 0, 0.79, 0.25], ["Zn", "8f", 0, 0.3691, 0.0594]], "relaxed_in": "r²SCAN", "starting_structure": "a calculated one from the Alexandria database"}, "ground_state": {"method": "r²SCAN", "program": "our DFT code", "energy_above_hull_meV_per_atom": 33, "magnetic_order": "none"}, "run_times": {"this_property": ["Our DFT code, r²SCAN single point with Bader charges (8 atoms, 600 k-points): 29 s on 4 vCPUs (AMD EPYC)."]}}